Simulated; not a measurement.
{"formula": "Cs2PoI6", "space_group": "Fm-3m", "property": "relaxed structure and formation energy", "method": {"name": "r²SCAN+rVV10", "program": "our DFT code", "known_error": "On compounds with a large volume per atom in our tests, it missed measured formation enthalpies by 0.06 eV per atom and volumes by 1.7% on average."}, "notes": ["A learned potential took the relaxation's first steps, and DFT finished it. No distortion of lower symmetry was looked for, except any that an order of spins or orbitals brings, so the crystal may be unstable against one.", "The values with spin–orbit coupling rest on a further run, with no atom moved. All the others leave it out. In our tests on six compounds, our DFT code and VASP differed by 0.01 eV per atom on average in the coupling's effect on the formation energy.", "The hull is built from a list of measured and predicted phases of these elements, in the same method. Most of those were relaxed by a learned potential and then loosely by DFT, which in a few left the potential's cell as it was.", "Without spin–orbit coupling, which lowers free atoms of Tl, Pb, Bi and Po, the cohesive energy is too high.", "The density takes Po's mass number as 209.", "Nearly all the compounds of Po from which the hull is built are copies of like elements' compounds, so a missing competing phase is likelier than usual.", "Polonium has no stable isotope, so this crystal is radioactive.", "Without spin–orbit coupling, the gap in r²SCAN+rVV10 of a compound of Pb, Bi or Po can be far wider than the real one, as it is in PbTe and Bi₂Te₃.", "With spin–orbit coupling a gap in r²SCAN+rVV10 is usually too narrow, so it needn't be nearer the real one than the gap without."], "caution": "Some of these results are doubtful; see the notes after them.", "values": {"formation_energy_eV_per_atom": -1.013, "energy_above_hull_meV_per_atom": 0, "cohesive_energy_eV_per_atom": 2.43, "band_gap_eV": 1.69, "gap_is_direct": false, "least_direct_gap_eV": 2.03, "density_g_per_cm3": 5.02, "volume_Å3_per_atom": 45.48, "magnetic_order": "none", "formation_energy_with_spin_orbit_eV_per_atom": -0.963, "band_gap_with_spin_orbit_eV": 1.1, "least_direct_gap_with_spin_orbit_eV": 1.12, "dimensions_of_bonding": 3, "is_polar": false, "nearest_neighbours_Å": {"Po–I": 3.0, "Cs–I": 4.17}, "neighbours": {"Cs": "12 I at 4.17 Å [CsI₁₂ cuboctahedron]", "Po": "6 I at 3.00 Å [PoI₆ octahedron]", "I": "1 Po at 3.00 Å and 4 Cs at 4.17 Å"}, "lowest_mixture_of_other_formulas": [{"formula": "PoI4", "space_group": "C2/c", "share_of_atoms": 0.556, "formation_energy_eV_per_atom": -0.23, "structure_is_by_analogy": true}, {"formula": "CsI", "space_group": "Pm-3m", "share_of_atoms": 0.444, "formation_energy_eV_per_atom": -1.802, "structure_is_from": "the Materials Project"}], "energy_above_that_mixture_meV_per_atom": -84}, "measured": ["Measured: volume 45.52 Å³/atom (diffraction)."], "structure": {"cell": {"a": 11.786}, "sites": [["Cs", "8c", 0.25, 0.25, 0.25], ["Po", "4a", 0, 0, 0], ["I", "24e", 0.2542, 0, 0]], "relaxed_in": "r²SCAN+rVV10", "before_relaxation": {"source": "a calculated one from the Materials Cloud three-dimensional crystals database, as copied in the data set Massive Atomic Diversity", "space_group": "Fm-3m", "cell": {"a": 11.696}, "sites": [["Cs", "8c", 0.25, 0.25, 0.25], ["Po", "4a", 0, 0, 0], ["I", "24e", 0.2556, 0, 0]]}}, "repeats": [{"of": "relaxation and ground state", "report": ["VASP relaxed Cs₂PoI₆ again in r²SCAN+rVV10, from our DFT code's structure but with its own starting spins, with VASP's own PAW files and energies of the elements. Our DFT code's values are in brackets.", "It has space group Fm-3m, with a = 11.804 Å (11.786 Å), and no atom shifted by more than 0.002 Å within the cell.", "Formation energy: −1.009 eV per atom (−1.013).", "Volume: 45.68 Å³ per atom (45.48).", "Gap: 1.68 eV (1.69)."], "run_times": {"this_calculation": ["The learned potential PET-OMat, finite-difference Hessian to precondition DFT's relaxation, 2 runs (9 atoms): 8 to 9 s each on 4 vCPUs (AMD EPYC)."]}}], "notes_on_the_results": {"notes": ["The formation energy is relative to bcc Cs, simple cubic Po and solid I₂.", "Another structure of this formula, one built by analogy with a form of K₂TeI₆, in space group P2_1/c, is level with the crystal, and has nearly the same volume.", "The relaxed crystal is itself among the listed phases, and the Materials Project or the COD lists a sample in its space group.", "No moments survive from a start with parallel spins.", "The band gap is indirect, from Γ to L. The least direct gap lies at L."]}, "run_times": {"relaxation_and_ground_state": ["Our DFT code, r²SCAN+rVV10 single point, 2 runs (9 atoms): 12 s (16 k-points) and 36 s (3×3×3 k-mesh, spin-polarised) on 4 vCPUs (AMD EPYC).", "Our DFT code, r²SCAN+rVV10 relaxation (9 atoms, 3×3×3 k-mesh, 10 steps): 2.1 min on 4 vCPUs (AMD EPYC).", "Our DFT code, r²SCAN+rVV10 relaxation (9 atoms, 5×5×5 k-mesh, 2 steps): 17 s on 16 vCPUs (AMD EPYC).", "Our DFT code, r²SCAN+rVV10 single point with band energies, 2 runs (9 atoms, 3×3×3 k-mesh): 22 s (bands at 13 k-points) and 23 s (bands at 22 k-points) on 4 vCPUs (AMD EPYC).", "Our DFT code, r²SCAN+rVV10+SOC single point with band energies, 2 runs (9 atoms, 16 k-points): 41 s (bands at 9 k-points) and 93 s (with a search for the band edges over many further k-points) on 16 vCPUs (AMD EPYC).", "Together these used 55 vCPU-minutes."]}}